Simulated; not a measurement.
{"material": "amorphous GeO₂", "defect": "P in place of O", "method": "These results are calculated by density functional theory, in the hybrid HSE06 unless a key names another functional. The film is modelled by 6 periodic cells, with no surface, which were chosen from 11 for a low energy and a wide gap. First the learned potential PET-MAD-S 1.6 quenched them from the melt at about 60 K/ps, with springs to keep hot anions from pairing. r²SCAN then aged each by keeping whichever of over 100 local disturbances lowered it, and r²SCAN+rVV10 relaxed it to zero stress. Plain r²SCAN then relaxed its atoms once more. Each site is a random O atom of a cell. The film only relaxes about the defect, and isn't melted or annealed with it, so an impurity that was there during growth may be bonded otherwise. Our plane-wave PAW DFT code relaxed each charge at fixed volume and spin, first in r²SCAN (500 eV) from distorted starts and from the neighbouring charges' structures, and then in HSE06 (450 eV) from the best of those, at the k-point (¼, ¼, ¼), with Γ too for the band edges. Spin–orbit coupling and zero-point motion are left out. Charged cells have Kumagai and Oba's correction, and vertical levels that of Gake et al., both in our own code, with the film's dielectric constants from perturbation theory in r²SCAN, at Γ in one to three of its cells.", "known_error": "In our tests, mostly on vacancies, H and main-group guests in oxides and nitrides, a site's thermodynamic level in HSE06 moved by 0.05 eV in VASP at the same structures (root mean square), by 0.2 in a cell four times as large, and by 0.2 with 60% more starts, which moved a mean of six sites by 0.1. Most hardly moved, and a few by 1 eV or more. Those starts moved HSE06's vertical levels by 0.4 eV, and formation energies in both HSE06 and r²SCAN by 0.2, apart from two sites in Si₃N₄. Where we compared them, HSE06's gaps of such cells lay from about 1.5 eV under measured ones (SiO₂ and AlN) to about 1 over (Nb₂O₅), so whether a level near an edge is in a real film's gap isn't settled.", "check_against_measurements": "In HSE06, eleven vertical levels in amorphous oxides were 0.9 eV from measured absorption, photoemission and detrapping energies (root mean square), which misses our bar of 0.6, though an absorption also has the attraction that these leave out. The error in a change was 1.2 eV, against 2.1 for predicting none. HSE06's thermodynamic levels in two silicate glasses failed against redox potentials in melts: under 80% of pairs were in order, and changes were worse than predicting none. A melt compensates each charge and these cells don't, and the errors follow the defect's charge, by about 1 eV for each unit.", "definitions": "A level is the Fermi level at which two relaxed charges are equal in energy, whatever barrier lies between them. A vertical level keeps the atoms of its first charge, and has no attraction between electron and hole. Each method's edges are its own highest filled and lowest empty levels of the same cell with nothing added. They can be tail states, and they and the film's own traps can lie on the miscoordinated atoms that a fast quench leaves. U is the level at which a charge gains an electron less that at which it loses one. It is given only at sites where every carrier is on or beside the defect, so its mean needn't be the difference of the mean levels. A carrier counts as spread if under about half of it lies in a sphere of 15 atoms' volume. So small a cell can't hold a shallow, hydrogen-like state. A state with no unpaired electron is spin-restricted. Each method has its own state of each charge, which is the lowest that it found, except that one with a spread carrier has to be 0.7 eV lower to count, and one with a carrier trapped elsewhere 0.5 eV. Charges that weren't tried can be lower, as the film itself can trap further carriers. A bond is any contact within 0.45 Å of the covalent radii's sum that no third atom bridges at over 80°. Formation energies have the Fermi level at the method's own valence edge, and exchange atoms with black P and O₂ molecules. They leave out what the glass itself gained, where undoing the defect shows a gain. An atom's spin or share is that in its Voronoi cell.", "charges_tried": ["+1", "0", "−1"], "site": "2 of 6", "place_angstrom": [7.4, 3.29, 4.96], "bonds_of_the_O_that_was_there_in_r2scan": "Ge at 1.72, Ge at 1.73 Å", "the_host_cells_atoms_by_number_of_bonds_in_r2scan": {"Ge": {"4": 36}, "O": {"2": 72}}, "structure_before_relaxing_made_from_the_r2scan_host": {"lattice_angstrom": [[11.994, -0.055, -0.457], [-0.064, 13.009, -0.021], [-0.457, 0.013, 11.754]], "positions_angstrom": {"Ge1": [7.3, 2.34, 7.74], "Ge2": [1.09, 11.44, 0.11], "Ge3": [5.47, 3.15, 1.85], "Ge4": [3.83, 7.28, 7.82], "Ge5": [9.53, 8.63, 2.75], "Ge6": [8.11, 8.25, 7.25], "Ge7": [3.83, 7.45, 4.79], "Ge8": [6.72, 4.62, 4.1], "Ge9": [0.98, 6.2, 7.11], "Ge10": [3.81, 0.71, 3.23], "Ge11": [1.48, 1.6, 10.77], "Ge12": [1.47, 12.85, 5.11], "Ge13": [7.43, 9.04, 10.18], "Ge14": [3.12, 9.73, 11.31], "Ge15": [3.67, 4.79, 3.41], "Ge16": [11.74, 3.31, 0.39], "Ge17": [9.01, 2.86, 5.45], "Ge18": [10.55, 12.72, -0.31], "Ge19": [7.4, 6.18, 11.47], "Ge20": [8.37, 11.04, 0.94], "Ge21": [4.8, 7.33, 10.65], "Ge22": [1.98, 1.33, 7.74], "Ge23": [4.63, 1.23, 11.28], "Ge24": [10.37, 5.74, 1.64], "Ge25": [10.98, 8.35, 5.73], "Ge26": [3.99, 10.48, 8.29], "Ge27": [5.05, 0.28, 8.36], "Ge28": [9.55, 2.2, 9.81], "Ge29": [11.16, 3.31, 3.51], "Ge30": [7.72, 5.34, 8.5], "Ge31": [1.89, 3.65, 5.6], "Ge32": [5.19, 11.58, 1.57], "Ge33": [1.78, 9.92, 6.02], "Ge34": [0.87, 13.34, 2.28], "Ge35": [10.55, 4.41, 7.74], "Ge36": [6.94, 7.78, 4.35], "O37": [7.86, 2.24, 9.4], "O38": [2.5, 1.13, 2.12], "O39": [5.7, 6.48, 11.89], "O40": [-1.41, 2.97, 9.07], "O41": [10.24, 8.97, 4.3], "O42": [6.8, 4.12, 2.42], "O43": [4.49, 12.12, 3.08], "O44": [7.03, 4.07, 7.52], "O45": [4.67, 12.85, 0.51], "O46": [6.0, 2.44, 0.37], "O47": [1.86, 9.96, -0.32], "O48": [9.89, 4.22, 6.12], "O49": [8.22, 7.65, 10.91], "O50": [9.85, 2.27, 4.05], "O51": [0.22, 9.52, 6.7], "O52": [3.33, 0.41, 8.34], "O53": [7.82, 8.27, 2.91], "O54": [1.02, 1.81, 9.09], "O55": [7.39, 8.74, 5.74], "O56": [11.37, 11.22, -0.68], "O57": [2.59, 8.61, 5.21], "O58": [0.21, 3.27, 5.37], "O59": [2.58, 3.56, 4.01], "O60": [3.15, 2.06, 10.89], "O61": [9.46, 5.46, 8.6], "O62": [4.46, 10.11, 1.01], "O63": [5.26, 8.08, 3.99], "O64": [5.27, 11.62, 7.91], "O65": [11.98, 2.78, 2.06], "O66": [4.09, 4.27, 1.8], "O67": [0.99, 0.32, 6.7], "O68": [3.06, 6.42, 3.59], "O69": [5.6, 0.65, 9.97], "O70": [11.61, 5.08, 0.57], "O71": [0.65, 2.89, 11.63], "O72": [2.58, 10.77, 7.31], "O73": [4.51, 8.89, 7.85], "O74": [4.41, 6.71, 6.28], "O75": [2.59, 2.71, 6.87], "O76": [0.31, 13.44, 3.92], "O77": [5.04, 4.74, 4.51], "O78": [6.9, 11.31, 1.81], "O79": [9.74, 2.93, 11.39], "O80": [2.06, 7.32, 7.94], "O81": [3.62, 10.73, 9.97], "O82": [7.93, 9.41, 8.55], "O83": [9.83, 8.08, 7.01], "O84": [5.72, 8.79, 10.31], "O85": [9.55, 10.11, 1.82], "O86": [4.5, 6.4, 9.18], "O87": [2.08, 5.3, 6.12], "O88": [3.26, 7.99, 11.12], "O89": [7.21, 6.86, 7.81], "O90": [7.19, 5.08, 10.13], "O91": [11.65, 13.74, 0.64], "O92": [10.46, 4.89, 3.18], "O93": [1.53, 11.14, 4.8], "O94": [1.25, 11.67, 1.85], "O95": [-2.0, 0.58, 10.39], "O96": [11.81, 6.82, 5.54], "O97": [8.61, 1.74, 6.73], "O98": [5.07, 1.9, 3.04], "O99": [8.75, 5.49, 1.02], "O100": [12.15, 5.08, 7.77], "O101": [1.73, 12.87, -0.7], "O102": [9.11, 12.6, 0.67], "O103": [3.1, 0.61, 4.83], "O104": [7.48, 6.12, 4.56], "O105": [7.74, 10.5, 11.05], "O106": [5.89, 1.41, 7.34], "O107": [10.54, 7.45, 1.95], "P108": [7.4, 3.29, 4.96]}}, "gap_in_hse06_ev": 5.3, "gap_in_r2scan_ev": 4.03, "levels": [{"charges": "+1/0", "above_valence_edge_in_hse06_ev": 4.0, "below_conduction_edge_in_hse06_ev": 1.31, "above_valence_edge_in_r2scan_ev": 2.93, "notes_on_hse06": ["Here a carrier lies mainly on the film's atoms beyond the defect's first neighbours at charge 0, in a trap that the film has anyway or that the defect made."]}, {"charges": "0/−1", "above_valence_edge_in_hse06_ev": 4.37, "below_conduction_edge_in_hse06_ev": 0.94, "above_valence_edge_in_r2scan_ev": 3.5, "notes_on_hse06": ["Here a carrier lies mainly on the film's atoms beyond the defect's first neighbours at charge 0, in a trap that the film has anyway or that the defect made."]}], "vertical_levels": [{"from_charge": "−1", "to_charge": "0", "above_valence_edge_in_hse06_ev": 2.23, "below_conduction_edge_in_hse06_ev": 3.08}], "states_in_hse06": [{"charge": "+1", "unpaired_electrons": 0, "carriers": "on or beside the defect", "lowest_of_the_charges_tried_at_fermi_levels": "below 4.00 eV", "formation_energy_in_r2scan_ev": 1.34, "correction_included_in_hse06_ev": 0.4, "bonds_of_the_added_P": "O at 1.54, O at 1.55, Ge at 2.29, Ge at 2.38 Å", "new_bonds_between_anions": ["O44–P108 at 1.55 Å", "O106–P108 at 1.55 Å"], "shortest_new_or_shortened_unbridged_contacts_between_the_films_cations": ["Ge1–Ge27 at 2.43 Å"], "unpaired_electrons_tried_in_either_method": [0, 2], "starts": {"HSE06": 1, "r²SCAN": 17}, "largest_force_ev_per_angstrom": 0.011, "relaxed_positions_of_atoms_that_moved_over_0.15_angstrom": {"Ge1": [7.3, 1.17, 7.64], "Ge3": [5.57, 3.09, 1.99], "Ge6": [8.16, 8.63, 7.23], "Ge8": [6.64, 4.68, 4.27], "Ge16": [11.57, 3.18, 0.41], "Ge17": [9.33, 2.28, 5.91], "Ge19": [7.55, 6.23, 11.22], "Ge21": [4.81, 7.29, 10.49], "Ge22": [2.12, 1.46, 7.71], "Ge27": [5.25, 0.19, 8.48], "Ge28": [9.38, 2.26, 9.94], "Ge29": [10.95, 3.29, 3.51], "Ge30": [8.14, 5.59, 8.24], "Ge31": [1.77, 3.78, 5.46], "Ge35": [10.9, 4.11, 7.91], "O37": [8.03, 2.33, 8.8], "O39": [5.82, 6.28, 11.49], "O40": [-1.42, 3.52, 9.94], "O42": [6.95, 3.89, 2.74], "O44": [7.07, 4.6, 7.23], "O46": [6.08, 2.4, 0.5], "O48": [10.68, 2.69, 6.92], "O49": [8.24, 7.79, 10.79], "O50": [9.73, 2.23, 4.22], "O52": [3.66, 0.75, 8.12], "O54": [1.2, 1.87, 9.13], "O55": [7.37, 8.91, 5.71], "O58": [0.07, 3.54, 5.28], "O59": [2.47, 3.67, 3.87], "O60": [3.16, 2.03, 11.05], "O61": [9.68, 5.31, 7.53], "O63": [5.28, 8.22, 3.94], "O64": [5.29, 11.5, 8.13], "O65": [11.78, 2.71, 2.1], "O66": [4.29, 4.28, 1.81], "O67": [1.13, 0.36, 6.78], "O68": [3.15, 6.5, 3.42], "O70": [11.45, 4.95, 0.56], "O71": [0.56, 2.79, 11.73], "O72": [2.71, 10.85, 7.18], "O75": [2.47, 2.86, 6.74], "O79": [9.48, 2.67, 11.64], "O81": [3.43, 10.62, 9.94], "O82": [7.82, 9.73, 8.54], "O83": [9.87, 8.58, 7.06], "O86": [4.5, 6.38, 9.03], "O87": [1.99, 5.44, 5.94], "O89": [7.51, 7.16, 7.94], "O90": [7.93, 5.13, 9.89], "O92": [10.16, 4.8, 3.13], "O95": [-2.19, 0.62, 10.41], "O96": [11.62, 6.82, 5.78], "O97": [8.62, 0.78, 6.54], "O99": [8.66, 5.57, 0.91], "O100": [12.42, 4.91, 7.78], "O104": [7.37, 6.23, 4.6], "O105": [7.58, 10.56, 11.11], "O106": [6.42, 2.34, 6.48], "P108": [7.33, 3.55, 6.13]}}, {"charge": "0", "unpaired_electrons": 1, "carriers": "some trapped elsewhere in the film", "lowest_of_the_charges_tried_at_fermi_levels": "above 4.00 eV and below 4.37 eV", "formation_energy_in_r2scan_ev": 4.27, "bonds_of_the_added_P": "O at 1.52, O at 1.56, Ge at 2.30, Ge at 2.36 Å", "new_bonds_between_anions": ["O44–P108 at 1.56 Å", "O106–P108 at 1.52 Å"], "shortest_new_or_shortened_unbridged_contacts_between_the_films_cations": ["Ge1–Ge27 at 2.68 Å"], "atoms_with_most_spin": [{"atom": "Ge27", "spin": 0.42, "from_the_added_atom_angstrom": 4.4, "bonds": "O at 1.79, O at 1.79, O at 1.80, Ge at 2.68 Å"}, {"atom": "Ge1", "spin": 0.21, "from_the_added_atom_angstrom": 3.0, "bonds": "O at 1.82, O at 1.90, O at 2.03, Ge at 2.68 Å"}], "other_minima": [{"uncorrected_energy_over_this_in_hse06_ev": 0.57, "unpaired_electrons": 1, "carriers": "on or beside the defect"}], "unpaired_electrons_tried_in_either_method": [1], "starts": {"HSE06": 3, "r²SCAN": 17}, "largest_force_ev_per_angstrom": 0.04, "relaxed_positions_of_atoms_that_moved_over_0.15_angstrom": {"Ge1": [7.65, 0.85, 7.68], "Ge3": [5.58, 3.04, 2.0], "Ge4": [3.88, 7.35, 7.69], "Ge6": [8.15, 8.51, 7.2], "Ge7": [3.87, 7.51, 4.65], "Ge8": [6.74, 4.55, 4.31], "Ge13": [7.34, 9.14, 10.09], "Ge14": [2.96, 9.56, 11.32], "Ge16": [11.58, 3.24, 0.41], "Ge17": [9.55, 2.31, 5.95], "Ge19": [7.51, 6.19, 11.18], "Ge28": [9.46, 2.31, 9.92], "Ge29": [11.02, 3.44, 3.5], "Ge30": [8.08, 5.48, 8.21], "Ge32": [5.19, 11.54, 1.41], "Ge33": [1.85, 9.96, 5.89], "Ge35": [10.97, 4.2, 7.98], "O37": [8.27, 2.34, 8.67], "O39": [5.79, 6.26, 11.49], "O40": [-1.33, 3.6, 10.0], "O41": [10.38, 8.9, 4.24], "O42": [6.97, 3.81, 2.74], "O43": [4.42, 12.08, 2.87], "O44": [7.06, 4.44, 7.21], "O45": [4.95, 12.71, 0.17], "O47": [1.74, 9.85, -0.06], "O48": [10.91, 2.84, 6.9], "O49": [8.19, 7.73, 10.7], "O50": [9.87, 2.35, 4.23], "O51": [0.37, 9.5, 6.68], "O57": [2.63, 8.67, 5.01], "O58": [0.12, 3.85, 5.24], "O60": [3.1, 2.04, 11.11], "O61": [9.67, 5.31, 7.56], "O62": [4.45, 10.07, 0.86], "O64": [5.2, 11.59, 8.43], "O65": [11.84, 2.83, 2.11], "O66": [4.29, 4.24, 1.88], "O69": [5.57, 1.15, 9.78], "O70": [11.47, 5.01, 0.51], "O71": [0.58, 2.77, 11.8], "O72": [2.8, 10.87, 7.02], "O74": [4.47, 6.82, 6.15], "O75": [2.35, 2.7, 6.83], "O79": [9.51, 2.71, 11.64], "O80": [2.12, 7.45, 7.85], "O81": [3.05, 10.39, 9.8], "O82": [7.79, 9.64, 8.48], "O83": [9.88, 8.48, 7.03], "O86": [4.51, 6.43, 9.03], "O88": [3.26, 7.84, 11.19], "O89": [7.46, 7.05, 7.87], "O90": [7.86, 5.06, 9.87], "O92": [10.18, 4.92, 3.08], "O94": [1.1, 11.65, 1.94], "O96": [11.74, 6.8, 5.74], "O97": [9.04, 0.74, 6.5], "O99": [8.66, 5.58, 0.87], "O100": [12.44, 5.11, 7.94], "O106": [6.66, 2.09, 6.42], "P108": [7.45, 3.37, 6.16]}}, {"charge": "−1", "unpaired_electrons": 0, "lowest_of_the_charges_tried_at_fermi_levels": "above 4.37 eV", "formation_energy_in_r2scan_ev": 7.78, "correction_included_in_hse06_ev": 0.16, "bonds_of_the_added_P": "Ge at 2.22, Ge at 2.23, Ge at 2.43 Å", "other_minima": [{"uncorrected_energy_over_this_in_hse06_ev": -0.18, "unpaired_electrons": 0, "carriers": "some trapped elsewhere in the film"}], "unpaired_electrons_tried_in_either_method": [0], "starts": {"HSE06": 2, "r²SCAN": 15}, "largest_force_ev_per_angstrom": 0.012, "relaxed_positions_of_atoms_that_moved_over_0.15_angstrom": {"Ge1": [7.31, 2.4, 7.4], "Ge3": [5.45, 3.33, 1.78], "Ge8": [6.66, 4.52, 4.25], "Ge10": [3.76, 0.79, 3.1], "Ge15": [3.64, 4.96, 3.31], "Ge16": [11.68, 3.22, 0.28], "Ge17": [9.16, 2.54, 5.42], "Ge28": [9.38, 2.18, 9.72], "Ge29": [11.26, 3.17, 3.45], "Ge35": [10.58, 4.26, 7.68], "O37": [7.77, 2.44, 9.16], "O40": [-1.35, 2.97, 9.22], "O44": [6.98, 4.2, 7.43], "O45": [4.76, 12.97, 0.62], "O46": [5.98, 2.6, 0.3], "O48": [10.05, 3.96, 6.04], "O50": [10.07, 2.03, 4.0], "O53": [7.87, 8.12, 2.99], "O58": [0.36, 3.14, 5.26], "O59": [2.63, 3.68, 3.91], "O61": [9.5, 5.43, 8.38], "O66": [4.09, 4.47, 1.7], "O68": [3.01, 6.57, 3.56], "O77": [4.98, 5.03, 4.42], "O83": [9.89, 8.27, 7.1], "O89": [7.28, 6.96, 7.96], "O92": [10.51, 4.73, 3.13], "O95": [-2.33, 0.52, 10.37], "O97": [8.92, 1.63, 6.93], "O98": [4.92, 2.04, 2.87], "O103": [3.03, 0.76, 4.7], "O104": [7.47, 6.02, 4.72], "O106": [5.94, 1.27, 7.38], "P108": [6.98, 2.44, 4.99]}}]}